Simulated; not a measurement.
{"title": "Ordered monolayers of R–PO(OH)₂ (R = octyl) on bare monoclinic WO₃(001)", "method": "Plane-wave PAW DFT in VASP 6.6.1, at 0 K with no vibrations. rev-vdW-DF2 relaxed the structures, and r²SCAN+rVV10, optB88-vdW and BEEF-vdW are single points on those. The three vdW-DFs use VASP's recommended PAW datasets at 500 eV, and r²SCAN+rVV10 harder ones at 600 eV. The single points have real-space projectors, a dipole correction and on a metal a finer mesh of k-points than the relaxations. Smearing is Gaussian, of 0.15 eV on a metal and otherwise 0.03, and energies are extrapolated to none. At each density, rigid molecules with extended chains were packed from random starts, the learned potential PET-MAD-S with D3 relaxed and varied the best of those, and DFT relaxed the lowest few. The free molecule is the lowest of up to four conformers, with its chain extended. A second search on the potential began from the lowest arrangements of the heads and their protons that it had found with ethyl tails.", "known_errors": "This kind of calculation missed our marks against measured monolayers, each of which was compared at its measured density, or else at the one with the lowest energy per molecule. For 33 layers the change of work function was off by 0.5 to 0.6 eV (69 to 87%, by the functional), mostly too negative, which is about as poor as guessing one value. Only 8 of those were measured from a clean face, and there rev-vdW-DF2 was off by 0.4 eV (56%). The tilts of 22 were off by 23° (109%), mostly too large. The thicknesses of 13 were off by 18%, and the densities of 18 by 19%, both mostly too small. The energies are unchecked. A second, harder search of 55 random layers found a packing over 0.1 eV lower for 3 of them, by up to 0.3 eV (16%). It moved their changes of work function, which depend strongly on the packing, by about 0.14 eV (12%) on average, and by up to 1.6 eV. Finer k-points moved 16 layers' energies by at most 0.02 eV (0.3% on average). The layer is a perfect crystal with at most three molecules in its cell, on a flat face. So small a cell can space the heads unevenly, which overstates a layer's crowding. A real layer has disordered chains, domains and pinholes, and may rebuild the face, as thiolates do on Cu, Ag and Au by binding adatoms. The search started from the stated form of the head, with acidic protons free to move, so another form may be lower. No barrier to forming the layer, or to its falling apart, was calculated. The energies leave out the entropy that a gas loses on binding, and any solvent, so they don't by themselves say which density forms. ", "face": {"name": "bare monoclinic WO₃(001)", "made": "The slab was cut from the bulk crystal, with 4 layers of octahedra, of which the lowest 2 are held. Half of the outer W keep their upright O. Its back is bare and relaxed. It keeps the lattice constants of r²SCAN+rVV10, and was relaxed again in each layer's own cell.", "caveat": "The crystal's relaxed lattice is up to 2.5% from the measured one (Acta Cryst. B 25, 1420), and the slab's W planes lie 3 to 4% further apart than in that relaxed crystal."}, "molecule": {"formula": "C₈H₁₉O₃P", "smiles": "OP(=O)(O)CCCCCCCC", "R": "octyl"}, "equation": "R–PO(OH)₂ → RPO₃H* + H*", "notation": "* marks what is on the face, and a negative energy is downhill from the clean face and the gas. The H* is on one of the face's anions. A tilt is from the face's normal, and the thickness runs from the clean face's highest atom to each molecule's highest, both other than H, and is averaged over the cell's molecules. The change of work function is that of the vacuum level over the face, against that under the slab. It leaves out band bending.", "layers": [{"molecules_per_nm²": 3.69, "area_per_molecule_Å²": 27.1, "molecules_in_the_cell": 2, "k_points": "2×2", "energy_of_the_equation_per_molecule_eV": {"rev-vdW-DF2": -2.48, "r²SCAN+rVV10": -2.62, "optB88-vdW": -2.89, "BEEF-vdW": -1.79}, "energy_per_area_in_rev-vdW-DF2_eV_per_nm²": -9.2, "change_of_work_function_eV": {"rev-vdW-DF2": -2.05, "r²SCAN+rVV10": -2.08, "optB88-vdW": -2.07, "BEEF-vdW": -2.06}, "tilt_of_each_tail_degrees": [50, 49], "thickness_Å": 8.5, "gauche_bonds_within_the_cell's_tails": 0, "each_molecule's_bonds_to_the_face_Å": ["O–W 2.18", "O–W 2.17"], "packings_relaxed_with_the_potential": 472, "DFT's_other_packings_above_it_eV_per_molecule": [0.0, 0.02], "doubts": ["Some of these results are doubtful; see the notes after them."], "notes_on_the_results": {"doubts": ["Protons moved as it relaxed. In each cell the molecules have given none to the face, where by the equation they give 2. The values are of the relaxed structure."]}}, {"molecules_per_nm²": 1.84, "area_per_molecule_Å²": 54.2, "molecules_in_the_cell": 1, "k_points": "2×2", "energy_of_the_equation_per_molecule_eV": {"rev-vdW-DF2": -2.54, "r²SCAN+rVV10": -2.68, "optB88-vdW": -2.91, "BEEF-vdW": -1.99}, "energy_per_area_in_rev-vdW-DF2_eV_per_nm²": -4.7, "change_of_work_function_eV": {"rev-vdW-DF2": -1.25, "r²SCAN+rVV10": -1.27, "optB88-vdW": -1.26, "BEEF-vdW": -1.26}, "tilt_of_each_tail_degrees": [71], "thickness_Å": 4.9, "gauche_bonds_within_the_cell's_tails": 0, "each_molecule's_bonds_to_the_face_Å": ["O–W 2.13"], "packings_relaxed_with_the_potential": 239, "DFT's_other_packings_above_it_eV_per_molecule": [0.01, 0.06], "doubts": ["Some of these results are doubtful; see the notes after them."], "notes_on_the_results": {"doubts": ["Protons moved as it relaxed. In each cell the molecules have given none to the face, where by the equation they give 1. The values are of the relaxed structure."]}}], "between_the_densities": {"molecules_per_nm²_with_the_lowest_energy_per_molecule": {"rev-vdW-DF2": 1.84, "r²SCAN+rVV10": 1.84, "optB88-vdW": 1.84, "BEEF-vdW": 1.84}, "one_density_is_within_0.05_eV_of_the_lowest_in_every_method": true, "energy_of_each_added_molecule_eV": {"from 1.84 to 3.69 per nm²": {"rev-vdW-DF2": -2.4, "r²SCAN+rVV10": -2.6, "optB88-vdW": -2.9, "BEEF-vdW": -1.6}}, "note": "An added molecule's energy is a small difference between two layers, which magnifies their errors several times."}, "structure_of_one_layer": {"molecules_per_nm²": 3.69, "cell_Å": [[5.187, 5.208, 0.0], [-5.229, 5.208, 0.0], [0.0, 0.0, 48.0]], "atoms_Å": ["O -0.80 6.32 1.00 held", "O -1.10 1.44 1.01 held", "O 2.88 4.85 2.70 held", "O -2.56 7.49 2.78 held", "O -4.86 5.13 2.78 held", "W 4.05 6.33 2.66 held", "W -1.08 6.26 2.66 held", "O -2.29 4.81 2.75 held", "O 0.05 7.77 3.19 held", "W -3.74 3.76 3.41 held", "W 1.56 3.66 3.41 held", "O 0.37 5.11 3.17 held", "O 2.63 7.51 3.17 held", "O 0.11 2.53 3.24 held", "O 4.07 5.95 4.96 held", "O -1.42 6.23 4.98 held", "O 1.92 3.69 5.10 held", "O -3.69 4.07 5.10 held", "O 0.40 7.39 6.67 held", "O -2.21 2.54 6.73 held", "O 0.05 4.71 6.72 held", "W -1.01 6.20 6.66 held", "W -1.07 1.10 6.66 held", "O 0.46 2.13 6.73 held", "O 2.63 5.15 7.22 held", "W 1.60 3.62 7.29 held", "W -3.71 3.69 7.29 held", "O -0.02 9.96 7.22 held", "O -2.19 7.70 7.23 held", "O -2.53 5.11 7.28 held", "O -0.68 6.24 8.86 held", "O -0.98 1.37 8.87 held", "O 1.50 8.47 9.00", "O 1.21 3.57 9.01", "O 3.14 4.64 10.55", "O -2.56 7.24 10.67", "O -4.63 5.14 10.67", "W 4.21 6.16 10.60", "W -1.01 6.17 10.60", "O -2.03 4.60 10.65", "O 0.01 7.76 11.11", "W 1.59 8.77 11.15", "W 1.59 3.58 11.15", "O 0.58 5.16 11.08", "O 2.65 7.22 11.08", "O 0.08 2.50 11.19", "O 4.18 5.85 12.77", "O -1.22 6.08 12.79", "O 1.99 3.59 12.88", "O -3.51 3.86 12.89", "O 0.66 7.15 14.54", "O -1.96 2.48 14.63", "O 0.13 4.49 14.63", "W -0.88 6.07 14.54", "W 4.27 6.14 14.52", "O 0.69 1.92 14.55", "O 2.71 5.08 15.01", "W 1.74 3.47 15.04", "W 1.63 8.75 15.05", "O 0.06 9.73 14.92", "O -1.93 7.66 14.94", "O -2.47 5.07 15.04", "O 1.64 8.49 16.82", "O 1.50 3.39 16.81", "O 3.64 4.27 18.05", "P 3.77 5.84 17.94", "O 4.45 6.35 16.68", "O 2.29 6.35 18.07", "C 4.71 6.26 19.41", "C 3.84 6.15 20.69", "C 3.08 7.43 21.03", "C 2.13 7.23 22.21", "C 1.34 8.48 22.59", "C 0.41 8.27 23.78", "C -0.33 9.53 24.22", "C -1.25 9.30 25.42", "H 2.04 7.20 17.57", "H 5.11 7.27 19.29", "H 5.57 5.57 19.43", "H 4.50 5.89 21.53", "H 3.13 5.31 20.59", "H 2.50 7.77 20.15", "H 3.80 8.24 21.26", "H 2.70 6.87 23.09", "H 1.42 6.41 21.97", "H 2.05 9.30 22.83", "H 0.76 8.83 21.72", "H -0.33 7.48 23.53", "H 0.99 7.87 24.64", "H -0.92 9.92 23.37", "H 0.41 10.31 24.47", "H -1.79 10.22 25.70", "H -0.69 8.96 26.30", "H -2.01 8.53 25.19", "O -2.68 5.40 18.12", "P -1.11 5.52 17.98", "O -0.58 4.05 18.18", "O -0.61 6.13 16.69", "C -0.60 6.52 19.38", "C -1.40 6.28 20.68", "C -2.30 7.46 21.02", "C -3.16 7.24 22.26", "C -3.92 8.50 22.67", "C -4.86 8.31 23.86", "C -5.56 9.59 24.29", "C -6.51 9.41 25.47", "H -2.41 9.09 17.60", "H -0.66 7.58 19.06", "H 0.48 6.30 19.50", "H -0.69 6.11 21.51", "H -2.00 5.36 20.60", "H -2.96 7.68 20.15", "H -1.67 8.36 21.16", "H -2.53 6.91 23.10", "H -3.87 6.42 22.08", "H -3.20 9.30 22.91", "H -4.51 8.88 21.80", "H -5.62 7.54 23.61", "H -4.29 7.90 24.72", "H -6.13 10.00 23.42", "H -4.80 10.36 24.54", "H -7.02 10.34 25.74", "H -5.97 9.06 26.36", "H -7.29 8.66 25.24", "H 0.24 3.79 17.63", "H 2.16 -0.61 17.64"]}, "run_times": ["rev-vdW-DF2 relaxation of a molecule in VASP, with the learned potential PET-MAD-S choosing the steps, 4 runs (31 atoms): 406 to 775 s each on 32 vCPUs (AMD EPYC).", "single points of a molecule in VASP, in rev-vdW-DF2, optB88-vdW, BEEF-vdW (31 atoms): 419 s on 32 vCPUs (AMD EPYC).", "single points of a molecule in VASP, in r²SCAN+rVV10 (31 atoms): 472 s on 32 vCPUs (AMD EPYC).", "search over packings with the learned potential PET-MAD-S and D3, 10 runs (90 to 126 atoms): 828 to 2,355 s each on 32 vCPUs (AMD EPYC, Intel Xeon).", "rev-vdW-DF2 relaxation in VASP, with the learned potential PET-MAD-S choosing the steps, 9 runs (64 to 126 atoms): 1,128 to 5,451 s each on 32 vCPUs (AMD EPYC, Intel Xeon).", "single points in VASP, in rev-vdW-DF2, optB88-vdW, BEEF-vdW, 3 runs (64 to 126 atoms): 596 to 1,145 s each on 32 vCPUs (AMD EPYC).", "single points in VASP, in r²SCAN+rVV10, 3 runs (64 to 126 atoms): 817 to 1,164 s each on 32 vCPUs (AMD EPYC, Intel Xeon).", "single points in VASP, in rev-vdW-DF2, with spin, 2 runs (95 to 126 atoms): 398 to 774 s each on 32 vCPUs (AMD EPYC, Intel Xeon).", "search over packings with the learned potential PET-MAD-S and D3, 10 runs (77 to 95 atoms): 427 to 1,182 s each on 16 vCPUs (AMD EPYC)."]}